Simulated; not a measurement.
{"formula": "Sr6Pt(CN2)2N3", "space_group": "P2_12_12", "property": "surface energy and band edges", "of": {"face": "(1 1 0)", "terminations": ["Sr, with N at 0.19 Å, Sr at 0.54 Å, N at 1.08 Å and 2 N at 1.22 Å beneath it as cut", "2 Sr, with N at 0.49 Å, C at 1.05 Å, Sr at 1.17 Å, N at 1.34 Å, 2 N at 1.51 Å, N at 1.69 Å, Sr at 1.87 Å, C at 1.98 Å, N at 2.55 Å, 2 Sr at 3.03 Å, Sr at 3.45 Å, N at 3.68 Å, Sr at 3.99 Å, N at 4.53 Å and N at 4.61 Å beneath it as cut"]}, "method": {"name": "r²SCAN on a slab, with HSE06 for the band edges that are marked so", "program": "dft", "known_error": "Magnets with a gap are untested, and on ten faces of other crystals ionisation energies were on average 0.8 eV too low in r²SCAN and 0.4 eV off in HSE06, and up to 1.7 and 1.1 too low."}, "notes": ["The slab was started in the crystal's magnetic order, and no other was tried at the face.", "The band edges given are the crystal's own.", "The surface stress is rough: in our test on one face of a metal, it went from 0.8 to 1.9 N/m with the mesh and the thickness.", "The cut breaks 17.6 Sr–N (2.58 to 3.16 Å) and 1.5 Sr–C (2.75 Å) bonds per nm², for the two new faces together.", "The slab's two sides differ, so its energy and stress are their means, and any pair of numbers is in the order of the terminations.", "The slab's atoms weren't shaken in DFT, so any distortion that orders the orbitals at the face may have been missed. In our tests with a U on six faces whose ions have a choice of orbitals, shaking lowered two surface energies, by 12 and 23%.", "The slab is bare and stoichiometric. A learned potential (PET-OMat) chose its cut and starting positions, from which r²SCAN relaxed it, with its middle held. A reconstruction may have been missed.", "The values leave out spin–orbit coupling.", "The remaining notes are on the crystal's structure and ground state.", "r²SCAN can choose the wrong magnetic order, or give one to a crystal that really has none."], "caution": "Some of these results are doubtful; see the notes after them.", "values": {"mean_surface_energy_J_per_m2": 0.76, "ionisation_energy_eV": [2.11, 2.52], "electron_affinity_eV": [1.93, 2.34], "ionisation_energy_hse06_eV": [2.54, 3.18], "electron_affinity_hse06_eV": [1.48, 2.13], "work_function_eV": [2.05, 2.46], "mean_tensile_surface_stress_averaged_over_directions_N_per_m": 0.3, "outer_atoms_move_out_from_slab_middle_A": [{"Sr": -0.23}, {"Sr": -0.09}]}, "structure": {"cell": {"a": 9.993, "b": 14.636, "c": 3.845}, "sites": [["Sr", "4c", 0.0684, 0.3893, 0.4468], ["Sr", "4c", 0.1, 0.8344, -0.0082], ["Sr", "4c", 0.2439, 0.556, 0.9468], ["Pt", "2a", 0, 0, 0.5201], ["C", "4c", 0.2254, 0.2183, 0.6763], ["N", "2b", 0, 0.5, 0.9404], ["N", "4c", 0.1304, 0.2442, 0.8541], ["N", "4c", 0.1717, 0.6931, 0.4735], ["N", "4c", 0.1818, 0.9413, 0.5246]], "relaxed_in": "r²SCAN", "starting_structure": "a guess, made by putting other elements into another crystal's structure, and relaxing or resizing it with learned potentials", "slab": {"atoms": 192, "thickness_A": 24.8, "surface_cell": {"a": 3.84, "b": 35.44, "gamma": 90.0}}}, "ground_state": {"method": "r²SCAN", "program": "dft", "energy_above_hull_meV_per_atom": 0, "magnetic_order": "antiferromagnetic", "kind_of_order_is_decided_in_this_method": false}, "notes_on_the_results": {"notes": ["Relaxing moves N atoms by up to 1.5 Å, so the values are of a face that has rearranged, and may no longer end as it was cut.", "The slab has no gap. That may be because its faces have states of their own or charge passes between them, but also because its d or f electrons have filled other orbitals than in the crystal, so all its values are doubtful.", "HSE06 was run on a mesh that is coarse for a slab with no gap, so its band edges are less sure.", "Another cut of this face gives 0.76 J/m², as the mean of its two sides.", "The remaining notes are on the crystal's structure and ground state.", "The magnetic order is undecided, since the lowest states are too close to rank with confidence.", "In its magnetic order, a distortion shifts atoms by up to 0.02 Å, which is averaged out in the structure that is given.", "The ground state's band edges weren't searched for again with spin–orbit coupling, so its gap with that may be too wide.", "In r²SCAN, a gap as narrow as this crystal's is often half the real one, or less."]}, "run_times": {"this_property": ["The learned potential PET-OMat, first guess at the structure, which DFT may not use (64 atoms): 27 s on 4 vCPUs (AMD EPYC).", "The learned potential PET-OMat, screening and relaxations of candidate slabs, 5 runs: from 14 s (at most 96 atoms) to 18 min (at most 200 atoms, 8 faces) on 16 vCPUs (AMD EPYC), summing to 29 min.", "r²SCAN single point, 13 runs (spin-polarised): from 83 s (64 atoms, 5 k-points, cell with vacuum) to 57 min (192 atoms, 8 k-points, cell with vacuum) on 16 vCPUs, summing to 2.9 h.", "r²SCAN single point, 6 runs (30 k-points, spin-polarised, cell with vacuum): from 27 min (128 atoms) to 2.2 h (192 atoms) on 32 vCPUs (Intel Xeon), summing to 7.2 h.", "r²SCAN relaxation in a fixed cell, 5 runs (spin-polarised, cell with vacuum): from 5.0 min (64 atoms, 12 k-points, 8 steps) to 17 min (128 atoms, 6 k-points, 9 steps) on 16 vCPUs (Intel Xeon), summing to 68 min.", "r²SCAN relaxation in a fixed cell, 4 runs (20 k-points, spin-polarised, cell with vacuum): from 28 min (128 atoms, 6 steps) to 86 min (192 atoms, 9 steps) on 32 vCPUs (Intel Xeon), summing to 4.3 h.", "r²SCAN single point with band energies, 3 runs (spin-polarised): from 74 s (64 atoms, 10 k-points, bands at 1 k-point) to 29 min (128 atoms, 16 k-points, bands at 16 k-points, cell with vacuum) on 16 vCPUs, summing to 32 min.", "HSE06 single point with band energies (64 atoms, 6 k-points, bands at 3 k-points, spin-polarised): 6.1 min on 32 vCPUs (AMD EPYC).", "HSE06 single point (64 atoms, 5 k-points, spin-polarised, cell with vacuum): 11 min on 16 vCPUs (Intel Xeon).", "HSE06 single point, 2 runs (128 atoms, 6 k-points, spin-polarised, cell with vacuum): 31 to 48 min each on 32 vCPUs (Intel Xeon).", "Together these used 497 vCPU-hours.", "These runs were for 4 cuts of its faces together."]}}